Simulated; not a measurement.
{"formula": "MnPd14Au", "space_group": "P4/mmm", "property": "magnetic moments under pressure", "method": {"name": "r²SCAN, from cells of slightly less and more volume with the shape and atoms relaxed, at 0 K", "program": "dft", "known_error": "In our tests of r²SCAN on three strongly magnetic metals, the net moment's fall with pressure was within 12% of the measured one in two of them, but three times too small in YFe₂, and in 29 crystals whose d ln m/d ln V was 1 or more, another meta-GGA found no magnetic order in half, and typically differed by a factor of two in the rest."}, "notes": ["The values leave out spin–orbit coupling.", "The remaining notes are on the crystal's structure and ground state.", "r²SCAN can give a metal moments that are too large, or that the real one lacks, and can choose the wrong order."], "structure": {"cell": {"a": 5.541, "c": 7.868}, "sites": [["Mn", "1a", 0, 0, 0], ["Pd", "1b", 0, 0, 0.5], ["Pd", "1d", 0.5, 0.5, 0.5], ["Pd", "2e", 0, 0.5, 0.5], ["Pd", "2f", 0, 0.5, 0], ["Pd", "8r", 0.2475, 0.2475, 0.2497], ["Au", "1c", 0.5, 0.5, 0]], "relaxed_in": "r²SCAN", "starting_structure": "a calculated one from the Alexandria database"}, "values": {"log_moment_slope_with_log_volume": 0.75, "hydrostatic_bulk_modulus_GPa": 176}, "ground_state": {"method": "r²SCAN", "program": "dft", "energy_above_hull_meV_per_atom": 4, "magnetic_order": "ferromagnetic"}, "notes_on_the_results": {"notes": ["With 2% less and more volume (steps of 0.02 in ln V), and the shape and atoms relaxed, in the same magnetic order, the pressure changes by +3.70 and −3.32 GPa, which is a bulk modulus of 176 GPa. Each 1% of volume changes a by 0.34% and c by 0.32%.", "The integral of the spin density's size, which is 0.58 μB per atom, changes by −1.68% when squeezed and by +1.32% when stretched, so d ln m/d ln V is 0.75. The net moment changes by −0.131 and +0.099 μB per formula unit."]}, "run_times": {"this_property": ["r²SCAN relaxation in a fixed cell, 5 runs (16 atoms, 392 k-points, spin-polarised): from 32 s (1 step) to 64 s (3 steps) on 16 vCPUs (Intel Xeon), summing to 4.1 min."]}}